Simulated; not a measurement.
{"formula": "BaAu2P4", "space_group": "Fddd", "property": "self-trapping of a carrier as a small polaron", "of": {"carrier": "hole"}, "method": {"name": "r²SCAN supercell at one k-point, searched from several distortions in PBEsol, with the carrier's self-interaction avoided by taking its energy from an orbital of the distorted, neutral cell and its forces from a run with a twentieth of it", "program": "VASP 6.6.1, with our DFT code for the permittivities", "known_error": "In 34 cases in oxides and halides, of which only three were free holes, it agreed with measurement on whether a carrier traps itself."}, "notes": ["A starting distortion around a single atom was calculated for P and Au, and for no other element.", "The values leave out spin–orbit coupling."], "caution": "The crystal's structure or ground state is in some doubt; see the notes after the results.", "structure": {"origin_choice": 2, "cell": {"a": 6.456, "b": 9.061, "c": 22.313}, "sites": [["Ba", "8a", 0.125, 0.125, 0.125], ["Au", "16g", 0.125, 0.125, 0.2892], ["P", "32h", 0.0638, 0.0116, 0.546]], "relaxed_in": "r²SCAN", "starting_structure": "a measured one from the Crystallography Open Database"}, "values": {"trapping_energy_eV": 0.0}, "ground_state": {"method": "r²SCAN", "program": "our DFT code", "energy_above_hull_meV_per_atom": 0, "magnetic_order": "none"}, "notes_on_the_results": {"notes": ["The supercell has 56 atoms, and its images lie 11.1 Å apart. In that cell, at one mean-value k-point, away from Γ, VASP relaxed four starting distortions with PBEsol, in which none bound the hole, and then the likeliest of them with r²SCAN. In r²SCAN, at that k-point, the undistorted cell's highest filled orbital is 69% on P, 25% on Au and 6% on Ba, counting only what lies within spheres about the atoms.", "No self-trapped hole was found. From the likeliest starting structure it spread too far to count as localised in both functionals, even when the forces that it exerts on the atoms were artificially increased. So the trapping energy is given as 0. A large polaron, wider than the cell, isn't ruled out.", "The remaining notes are on the crystal's structure and ground state.", "In r²SCAN, a gap as narrow as this crystal's is often half the real one, or less."]}, "run_times": {"this_property": ["Our DFT code, r²SCAN single point (14 atoms, 32 k-points): 8 s on 4 vCPUs (AMD EPYC).", "Our DFT code, r²SCAN DFPT Γ-point phonons, permittivity and Born charges with their ground state (14 atoms, 96 k-points, 280-point k-mesh for the density and further k-points of its own for the field's response): 2.0 min on 16 vCPUs (AMD EPYC).", "Our DFT code, r²SCAN DFPT Γ-point phonons with their ground state (14 atoms, 297 k-points): 1.8 min on 16 vCPUs (AMD EPYC)."]}}